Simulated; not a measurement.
{"formula": "CuCoGeS4", "space_group": "Imma", "property": "band gap under pressure", "method": {"name": "r²SCAN, from cells of slightly less and more volume with the shape and atoms relaxed, at 0 K", "program": "dft", "known_error": "In our tests of r²SCAN on nine mostly stiff crystals without moments, the gap's dE/d ln V was on average 1.0 eV from the measured one and its dE/dP 7 meV per GPa, though a soft crystal's error per GPa can be many times that."}, "notes": ["The remaining notes are on the crystal's structure and ground state.", "r²SCAN puts Cu's and Ag's filled d levels too high, so such a compound's gap is typically 0.6 to 1.1 eV too narrow, and can close."], "caution": "Some of these results are doubtful; see the notes after them.", "structure": {"cell": {"a": 6.868, "b": 6.904, "c": 9.647}, "sites": [["Cu", "4e", 0, 0.25, 0.6311], ["Co", "4c", 0.25, 0.25, 0.25], ["Ge", "4a", 0, 0, 0], ["S", "8h", 0, 0.0291, 0.2451], ["S", "8i", 0.2424, 0.25, 0.0147]], "relaxed_in": "r²SCAN", "starting_structure": "a calculated one from the Alexandria database"}, "values": {"gap_slope_with_pressure_meV_per_GPa": 8.8, "gap_slope_with_log_volume_eV": -0.94, "least_direct_gap_slope_with_log_volume_eV": -0.86, "hydrostatic_bulk_modulus_GPa": 107}, "ground_state": {"method": "r²SCAN", "program": "dft", "energy_above_hull_meV_per_atom": 0, "band_gap_eV": 0.5, "magnetic_order": "none"}, "notes_on_the_results": {"notes": ["With 2% less and more volume (steps of 0.02 in ln V), and the shape and atoms relaxed, the pressure changes by +2.23 and −2.03 GPa, which is a bulk modulus of 107 GPa. Each 1% of volume changes a by 0.33%, b by 0.34% and c by 0.32%.", "The r²SCAN gap changes by +18 meV when squeezed and by −20 meV when stretched, so dE/d ln V is −0.94 eV and dE/dP is 8.8 meV per GPa.", "The least direct gap changes by +17 meV when squeezed and by −18 meV when stretched, so its dE/d ln V is −0.86 eV and its dE/dP is 8.1 meV per GPa.", "A slope of under 1 eV in the volume is within the method's error, so even its sign is unsure."]}, "run_times": {"this_property": ["r²SCAN relaxation in a fixed cell, 6 runs (14 atoms, 192 k-points): from 10 s (2 steps) to 19 s (4 steps) on 16 vCPUs (AMD EPYC), summing to 87 s.", "r²SCAN single point with band energies, 3 runs (14 atoms, 5×5×5 k-mesh): from 28 s (bands at 37 k-points) to 31 s (bands at 38 k-points) on 4 vCPUs (AMD EPYC), summing to 89 s.", "Together these used 29 vCPU-minutes."]}}